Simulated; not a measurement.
{"formula": "FeRhPdPt", "space_group": "I-4m2", "property": "plasma frequency and Fermi velocity", "method": {"name": "r²SCAN", "program": "The DFT code and BoltzTraP2 26.3.1", "known_error": "In our tests on 28 metals, its plasma frequencies missed the measured ones by 13% in the median and were mostly too high, most of all in the magnets Fe and FeSn, at 1.7 and 2.6 times the measured."}, "notes": ["BoltzTraP2 interpolated the bands from 2041 irreducible k-points. The sums over the Fermi surface are at 300 K, without spin–orbit coupling. The plasma frequency is Drude's, unscreened. All electrons are taken to have one mean free path λ, which isn't calculated. Correlations that make electrons heavier are left out.", "These are the figures of the magnetic order that is given, and can change much with that order.", "The remaining notes are on the crystal's structure and ground state.", "r²SCAN puts the magnetic metals Cr, Fe and Co too low in energy beside many of their compounds, so one that has been made can seem unstable, most of all where that element is among its competing phases.", "The magnetic orders were compared without spin–orbit coupling, which is strong on Rh, and can change which is lowest.", "r²SCAN can give a metal moments that are too large, or that the real one lacks, and can choose the wrong order."], "structure": {"cell": {"a": 3.832, "c": 7.768}, "sites": [["Fe", "2a", 0, 0, 0], ["Rh", "2b", 0, 0, 0.5], ["Pd", "2c", 0, 0.5, 0.25], ["Pt", "2d", 0, 0.5, 0.75]], "relaxed_in": "r²SCAN", "starting_structure": "a calculated one from the Alexandria database"}, "values": {"plasma_frequency_eV": 4.76, "rms_fermi_velocity_1e5_m_per_s": 4.85, "resistivity_times_mean_free_path_1e-16_ohm_m2": 12.5, "lowest_plasma_frequency_eV": 4.68, "highest_plasma_frequency_eV": 4.91, "resistivity_times_mean_free_path_along_best_axis_1e-16_ohm_m2": 10.8, "resistivity_times_mean_free_path_along_worst_axis_1e-16_ohm_m2": 13.5, "spin_polarisation_of_current_percent": 34}, "ground_state": {"method": "r²SCAN", "program": "dft", "energy_above_hull_meV_per_atom": 54, "magnetic_order": "ferromagnetic"}, "notes_on_the_results": {"notes": ["The plasma frequency is 4.68 eV in the ab plane and 4.91 along c, with a root mean square of 4.76.", "The resistivity times λ is 13.5 × 10⁻¹⁶ Ω m² in the ab plane and 10.8 along c, with a harmonic mean of 12.5.", "The mean plasma frequency is 3.90 eV for the majority spin and 2.73 eV for the minority spin, which add in squares. In these sums the two spins have 0.19 and 0.34 states per eV and atom, with root-mean-square velocities of 6.61 and 3.48 × 10⁵ m/s. With one relaxation time, the current's spin polarisation is 34%, in favour of the majority spin."]}, "run_times": {"this_property": ["r²SCAN single point with band energies, 10 runs (4 atoms, 3,456 k-points, spin-polarised): from 12 s (bands at 426 k-points) to 58 s (bands at 681 k-points) on 16 vCPUs, summing to 5.1 min.", "BoltzTraP2, band interpolation and Boltzmann transport, 4 runs (4 atoms, 10 bands): from 24 s (301 irreducible k-points) to 44 s (2,041 irreducible k-points) on 4 vCPUs (Intel Xeon), summing to 2.0 min.", "Together these used 90 vCPU-minutes."]}}